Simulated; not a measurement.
{"formula": "BiScTe3", "space_group": "R3m", "property": "point defect", "of": {"defect": "Gd on Bi's site"}, "method": {"name": "HSE06 supercell at one k-point, with the atoms held where r²SCAN+rVV10 left them after a search in PBEsol, and corrected for its size, with the 4f electrons of Gd held in the core, as many as Gd³⁺ has", "program": "VASP 6.6.1, with our DFT code for the band gap and the permittivities, and pydefect 0.10.1 for the correction", "known_error": "This sort of defect wasn't checked systematically, but donors' levels deeper than 0.1 eV were 0.3 eV from measured ones on average, and anion vacancies' 0.5 eV; any level at which the 4f shell of Gd gains or loses an electron is missing, and so is any charge that needs one."}, "notes": ["Charges from +2 to −2 were calculated, in a supercell of 50 atoms whose images lie 11.2 Å apart. There, at one mean-value k-point, away from Γ, VASP relaxed 15 defect structures with PBEsol, and then, with r²SCAN+rVV10, the best at each charge that the defect held. A relaxation stops, often at its first step in the second functional, once it is predicted to gain under 4 meV more in the first or 8 meV in the second, and that gain is counted. One that runs out of steps may have up to 50 meV left. The size correction (after Kumagai and Oba) uses a static permittivity of 17 to 43 by axis.", "The 4f electrons of Gd are held in the core, so any band edge, level or trapping that they would bring is left out.", "An electron that might trap itself beside it wasn't sought. Only the nearest neighbours are listed, so longer bonds may be left out.", "The remaining notes are on the crystal's structure and ground state.", "Without spin–orbit coupling, the gap in r²SCAN+rVV10 of a compound of Pb, Bi or Po can be far wider than the real one, as it is in PbTe and Bi₂Te₃.", "With spin–orbit coupling a gap in r²SCAN+rVV10 is usually too narrow, so it needn't be nearer the real one than the gap without."], "values": {"host_band_gap_eV": 1.29, "stable_charges": [0], "transition_levels": []}, "structure": {"cell": {"a": 4.248, "c": 30.965}, "sites": [["Bi", "3a", 0, 0, 0], ["Sc", "3a", 0, 0, 0.2038], ["Te", "3a", 0, 0, 0.3895], ["Te", "3a", 0, 0, 0.5946], ["Te", "3a", 0, 0, 0.8221]], "relaxed_in": "r²SCAN+rVV10", "starting_structure": "a calculated one, made by putting other elements into a structure from the Materials Project or the Crystallography Open Database and relaxing it with the learned potential PET-OMat"}, "ground_state": {"method": "r²SCAN+rVV10", "program": "our DFT code", "energy_above_hull_meV_per_atom": 23, "magnetic_order": "none"}, "notes_on_the_results": {"notes": ["VASP then ran HSE06 on one of the defect's structures and on the perfect cell, with the atoms held. Those are the states that were stable in r²SCAN or might become so, and the hybrid hasn't tested any other charge. The valence-band top is the perfect cell's highest level, moved by r²SCAN's step from its k-point to the true top, and the gap of 1.3 eV is HSE06's by our DFT code. Spin–orbit coupling is left out, and may narrow that gap by up to about 1 eV.", "The defect is neutral at every Fermi level, with no level found in the gap. No positive state was found to be stable in the gap. No negative state was found to be stable in the gap.", "Counting from the valence-band top, the study from r²SCAN+rVV10's energies, in the same gap, has no level in the gap.", "At a charge of 0, it has 6 Te at 3.09 to 3.15 Å, where Bi had 6 Te at 3.01 to 3.32 Å, and lies 0.4 Å off the site."]}, "run_times": {"this_property": ["Our DFT code, r²SCAN single point, 2 runs (5 atoms): 5 s (64 k-points) and 17 s (338 k-points) on 4 vCPUs (Intel Xeon).", "Our DFT code, r²SCAN single point with band energies, 5 runs (5 atoms): from 4 s (121 k-points, bands at 4 k-points) to 8 s (64 k-points, bands at 49 k-points) on 4 vCPUs, summing to 30 s.", "Our DFT code, HSE06 single point with band energies (5 atoms, 100 k-points, bands at 3 k-points): 93 s on 16 vCPUs (AMD EPYC).", "Our DFT code, r²SCAN DFPT Γ-point phonons, permittivity and Born charges with their ground state (5 atoms, 169 k-points, further k-points of its own for the field's response): 38 s on 16 vCPUs (AMD EPYC).", "pydefect, finite-size charge corrections, 12 runs: 2 to 3 s each on 4 vCPUs (AMD EPYC), summing to 27 s.", "Its runs, timed or not, include those on the perfect crystal, and the semilocal search for the defect's structures."]}}